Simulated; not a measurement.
{"formula": "ScPdPt", "space_group": "Cmcm", "property": "optical response and colour of a metal", "method": {"name": "r²SCAN", "program": "dft", "known_error": "In our tests on 21 metals, its reflectance near 633 nm missed the measured one by 4 percentage points in the median, but by 19 to 28 in copper, TiN and AuAl₂, and in an earlier test by 38 in VN."}, "notes": ["The spectrum is that of independent particles, without local fields or spin–orbit coupling. The free electrons' damping isn't calculated, but taken as 0.1 eV. The transitions between bands are smeared by 0.1 eV, and their lifetimes, which would smooth peaks and dips, are left out.", "A reflectance is a flat surface's at normal incidence, and the colour is that of its mirror reflection in daylight. They and ε are means over polarisations. The film is free-standing and has that mean ε, and the sunlight is AM1.5G. The sphere is far smaller than the wavelength, and a value for a range is a mean over photon energy. The dip is the lowest clear local minimum from 390 to 750 nm, and its place is only rough.", "The lowest plasmon is taken as the first energy at which ε₁ rises through zero with an ε₂ under 2, or under 5 if that zero is sharp. The strongest peak of energy loss can lie far higher. Over 8 eV ε₁ often grazes zero, so the plasmon can be many eV wide, and another zero could have counted. Its energy hasn't been tested against measurement."], "values": {"unscreened_plasma_energy_of_free_electrons_eV": 5.0, "least_unscreened_plasma_energy_over_polarisations_eV": 4.5, "polarisation_of_plasmon_and_onset": "along a", "lowest_plasmon_eV": 9.02, "interband_onset_eV": null, "reflectance_percent": {"450 nm": 52, "550 nm": 52, "633 nm": 49, "650 nm": 50}, "permittivity_at_633_nm": {"ε1": 2.1, "ε2": 16}, "dip_in_reflectance": {"wavelength_nm": 390, "reflectance_percent": 48}, "interband_ε2": {"0.5 eV": 48, "0.75 eV": 46, "1 eV": 31, "1.25 eV": 24, "1.5 eV": 19, "2 eV": 16, "3 eV": 14, "5 eV": 8.2}, "colour_CIELAB": {"L*": 77, "a*": -2, "b*": -1, "C*": 3}, "sunlight_absorbed_by_an_opaque_piece_percent": 41, "daylight_through_a_10_nm_film_percent": 24, "width_of_hyperbolic_range_eV": 0.0, "absorption_of_a_small_sphere_in_water_um2_per_um3": {"400 to 700 nm": 15, "700 to 1350 nm": 6.0}, "mean_interband_ε2_from_800_to_2500_nm": 33}, "structure": {"cell": {"a": 4.407, "b": 8.549, "c": 5.425}, "sites": [["Sc", "4c", 0, 0.3042, 0.25], ["Pd", "4a", 0, 0, 0], ["Pt", "4c", 0, 0.6168, 0.25]], "relaxed_in": "r²SCAN", "starting_structure": "a calculated one from the Alexandria database"}, "ground_state": {"method": "r²SCAN", "program": "dft", "energy_above_hull_meV_per_atom": 39, "magnetic_order": "none"}, "notes_on_the_results": {"notes": ["The free electrons' plasma energy is 5.00 eV (5.6 along a, 4.5 along b and 4.9 along c). The plasmon is given for light polarised along a, where the crystal conducts best. That polarisation's ε₁ first rises through zero at 3.09 eV, but with an ε₂ of 11 that is too damped to count as a plasmon. The lowest zero that is sharp, or has little loss, is the plasmon at 9.02 eV.", "Up to 8 eV, the mean ε₂ of the transitions between bands has a local peak of 19 at 2.4 eV. For light polarised along a, the ε₂ of the transitions between bands is already over 1 at 0.3 eV, the lowest energy that is looked at, so no onset is given. A clear window, in which it stays under 1 just above the plasmon, is looked for only where the plasmon lies under 5 eV.", "At 633 nm, by axis, ε is −3.8 + 15i along a, 6.3 + 13i along b and 3.7 + 20i along c. Depending on the polarisation, it reflects 54% along a, 40% along b and 51% along c, a contrast of 14 points.", "The absorption of a small sphere of it in water has no strong, clear peak between 0.5 and 5 eV, but rises to 66 μm² per μm³ by 5 eV. The sphere's plasmon needs ε₁ near −3.5 and a small ε₂.", "From 1.26 eV to 4.09 eV, ε₁ is negative for one polarisation and positive for another. But to count as hyperbolic it has to be larger in size than ε₂ in both, and no such range is 0.05 eV wide. Within that stretch it comes nearest at 1.87 eV, where ε is −5.2 + 16i along a, 4.3 + 13i along b and 2.7 + 20i along c.", "The remaining notes are on the crystal's structure and ground state.", "The crystal's relaxation began in space group Pnma with 12 atoms in the primitive cell, and ended within 0.03 Å of the higher symmetry of space group Cmcm."]}, "run_times": {"this_property": ["r²SCAN single point with independent-particle optics (6 atoms, 600 k-points, 300-point k-mesh for the optics, 109 bands, k·p interpolation between the k-points): 1.7 min on 4 vCPUs (Intel Xeon)."]}}